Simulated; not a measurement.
{"formula": "Mg2IBr3", "space_group": "P-3m1", "property": "refractive index and optical absorption", "method": {"name": "r²SCAN+rVV10 by independent particles, moved to HSE06's gap, without excitons, local fields, phonons or spin–orbit coupling", "program": "dft", "known_error": "In our tests on 54 crystals with direct gaps over 1.2 eV, it missed the refractive index measured below the gap by 3% on average, while Abbe numbers were about a quarter too high, and absorption near the edge was often only half the measured."}, "notes": ["Local fields would lower the index and the absorption most for light polarised perpendicular to its layers. In our tests on four layered semiconductors, that index less the one within the layers was 0.2 to 0.6 too high, so a large birefringence may be half the real one, and a small one many times too small or of the wrong sign.", "The onsets rest on HSE06's gap, which is too narrow in such halides, and leave out excitons, which lower a real edge and so take back part of that error. In our tests on five, that gap lay from 1.5 eV under the measured edge of absorption to 0.3 above it.", "The remaining notes are on the crystal's structure and ground state.", "The gap of a halide in r²SCAN+rVV10 is typically 25 to 35% too narrow, by our tests.", "With spin–orbit coupling a gap in r²SCAN+rVV10 is usually too narrow, so it needn't be nearer the real one than the gap without."], "caution": "Some of these results are doubtful; see the notes after them.", "structure": {"cell": {"a": 7.815, "c": 6.526}, "sites": [["Mg", "1a", 0, 0, 0], ["Mg", "3e", 0.5, 0, 0], ["I", "2d", "1/3", "2/3", 0.2723], ["Br", "6i", 0.1668, 0.8332, 0.7756]], "relaxed_in": "r²SCAN+rVV10", "starting_structure": "a calculated one from the Alexandria database"}, "values": {"refractive_index_at_long_wavelengths": 1.9, "electronic_permittivity": 3.59, "refractive_index_at_589_nm": 1.94, "refractive_index_at_589_nm_by_polarisation": {"across c": 1.94, "along c": 1.92}, "birefringence_at_long_wavelengths": 0.022, "birefringence_at_589_nm": 0.024, "abbe_number": 32, "onset_of_direct_absorption_at_1_per_μm_eV": 5.29, "onset_above_band_gap_eV": 0.03, "onset_of_direct_absorption_at_10_per_μm_eV": 6.04, "direct_absorption_at_589_nm_per_μm": 0, "efficiency_of_an_ideal_solar_cell_0.5_μm_thick_by_direct_absorption_percent": 0.0}, "ground_state": {"method": "r²SCAN+rVV10", "program": "dft", "energy_above_hull_meV_per_atom": 10, "magnetic_order": "none"}, "notes_on_the_results": {"notes": ["Every transition is moved up by 0.39 eV, which makes the least direct gap 5.28 eV, as in HSE06. That is also its band gap, to within 0.02 eV.", "The transition across r²SCAN+rVV10's least direct gap, at Γ, is allowed: its Kane energy 2|p|²/m is 11.05 eV, as a mean over polarisations. That is summed over the 3 transitions within about 0.03 eV of the lowest.", "Up to 12 eV, the mean ε₂, smoothed by 0.1 eV, has a peak of 7.5 at 8.3 eV.", "Spin–orbit coupling, which is left out, narrows the least direct gap by 0.28 eV, and may move the onsets by as much."]}, "run_times": {"this_property": ["HSE06 single point with band energies (12 atoms, 18 k-points, bands at 3 k-points): 13 s on 16 vCPUs (AMD EPYC).", "r²SCAN+rVV10 single point with independent-particle optics (12 atoms, 60 k-points, 120 bands, k·p interpolation between the k-points): 62 s on 4 vCPUs (Intel Xeon).", "r²SCAN+rVV10 single point with independent-particle optics (12 atoms, 60 k-points, 1 k-point for the optics, 34 empty bands): 42 s on 4 vCPUs (Intel Xeon).", "Together these used 10 vCPU-minutes."]}}